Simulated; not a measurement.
{"material": "amorphous Sn₇₂Al₂₈ oxide", "family": "amorphous oxide semiconductors", "design": {"base": "Sn", "second": "Al", "second_percent": 28, "third": null, "third_percent": 0, "fourth": null, "fourth_percent": 0}, "nominal_atomic_percent": {"Al": 9.79, "O": 65.03, "Sn": 25.17}, "method": "One cell of this glass, which learned potentials quenched from the melt and DFT then relaxed. One cell's values scatter about the glass's. Springs kept the hot anions from pairing. So fast a quench leaves more disorder than a real glass has, and the composition may really crystallise or unmix. VASP then calculated the cells in r²SCAN+rVV10 at one k-point, without spin. A cell counts as relaxed if no force is over 0.15 eV/Å. A learned potential proposes how the ions follow a strain or a field, and directions in which it slides are pinned. That can leave one cell's modulus a fifth too high. The moduli are Voigt's averages, an upper bound. Neighbours are counted within 1.32 times the cation's usual distance to its three nearest anions, and their means are over the cations. The mean bond length averages each kind of bond's median. The formation energy is from the elements' crystals and molecules, whose runs had their own cutoff and k-meshes, with no correction. The electrons' responses are plain r²SCAN's. ε∞ is from our DFT code, by perturbation theory on a 3×3×3 mesh, with the cells as VASP had relaxed them. The ions' part of κ is VASP's, with Born charges from a finite field at one k-point. The spectrum is VASP's, of independent electrons on a 3×3×3 mesh, with the empty bands raised by HSE06's shift. Tauc's line is fitted where α is 30,000 to 200,000 per cm, and no gap is given where it ends well below the cells' lowest transitions. The index is at 633 nm, from our DFT code's ε∞, with that spectrum's dispersion.", "check_against_measurements": {"summary": "Against measurements on dense films and bulk glasses of oxides and oxynitrides, this method's mean error, and its root-mean-square error in a change, were: density 1% low and 5% (45 cases); Young's modulus 18% low and 21% (29 cases); index 1% high and 3% (34 cases); dielectric constant κ 3% low and 37% (76 cases); Tauc gap 13% low and 23% (31 cases, and 1 with no value). Over amorphous materials of all sorts, they were 1% high and 2% for 50 bond lengths, and 1% high and 13% for 53 coordination numbers. No formation energy or thermal conductivity was compared. Those cases had ε∞ from VASP's finite field at one k-point, so the index and κ with our DFT code's ε∞ haven't been compared with measurements.", "properties": {"density": {"bar": "met", "least_change_taken_as_resolved": "12%"}, "Young's modulus": {"bar": "missed, with an error in a change of 21% (23% among films), against a bar of 11% and 64% for predicting no change", "least_change_taken_as_resolved": "26%"}, "refractive index": {"bar": "missed, with an error in a change of 4.1% among films, against a bar of 3.5% and 19% for predicting no change", "least_change_taken_as_resolved": "7%"}, "dielectric constant κ": {"bar": "missed, with an error in a change of 37% (45% among films), against a bar of 15% and 90% for predicting no change", "least_change_taken_as_resolved": "57%"}, "mean bond length": {"bar": "missed, with an error in a change of 2.7% among films, against a bar of 2% and 22% for predicting no change", "least_change_taken_as_resolved": "4%"}, "mean coordination number": {"bar": "missed, with an error in a change of 13% (15% among films), against a bar of 10% and 69% for predicting no change", "least_change_taken_as_resolved": "17%"}}}, "atoms_in_the_cell": {"Al": 10, "O": 67, "Sn": 26}, "density_g_per_cm3": 5.902, "youngs_modulus_gpa": 127.053, "mean_coordination": 5.528, "mean_bond_length_angstrom": 2.015, "formation_energy_ev_per_atom": -2.088, "static_dielectric_constant": 13.728, "refractive_index": 2.04, "bulk_modulus_gpa": 122.049, "shear_modulus_gpa": 47.89, "electronic_dielectric_constant": 3.996, "hse06_gap_between_levels_at_gamma_ev": 2.539, "failures": [], "structure_from_the_learned_potential": {"cubic_cell_side_angstrom": 10.777, "positions_angstrom": {"Al": [[7.498, 7.963, 7.592], [8.203, 1.698, 3.399], [10.13, 5.297, 5.766], [7.138, 8.078, 1.364], [5.762, 9.356, 9.782], [4.337, 8.239, 1.142], [9.404, 2.2, 6.674], [1.464, 5.116, 9.558], [0.215, 8.223, 3.278], [1.823, 3.577, 1.23]], "O": [[1.295, 5.063, 0.509], [10.653, 7.847, 10.191], [2.859, 9.103, 0.366], [2.137, 8.254, 7.505], [0.146, 4.8, 4.3], [9.663, 0.831, 2.462], [7.964, 4.873, 9.196], [6.814, 1.276, 1.966], [6.878, 8.563, 3.075], [7.503, 6.855, 0.069], [3.007, 4.161, 2.361], [0.2, 6.72, 2.27], [0.156, 1.647, 7.532], [6.93, 2.718, 4.465], [7.227, 9.277, 8.712], [9.248, 4.824, 0.588], [4.988, 7.697, 10.083], [4.304, 0.734, 1.376], [4.464, 2.214, 9.339], [0.592, 3.124, 2.42], [2.039, 0.418, 3.072], [4.823, 0.478, 4.364], [4.072, 8.259, 5.396], [5.603, 4.367, 1.854], [8.42, 5.913, 5.626], [5.892, 9.302, 0.828], [1.491, 2.351, 5.096], [6.068, 0.371, 9.796], [8.57, 3.35, 2.642], [8.58, 8.982, 1.0], [2.195, 3.739, 8.755], [9.453, 2.013, 4.817], [9.475, 8.327, 4.181], [3.48, 5.895, 7.281], [2.856, 10.707, 6.152], [2.211, 0.411, 8.593], [0.111, 10.601, 5.029], [0.661, 0.289, 10.701], [6.418, 6.608, 7.603], [5.949, 5.892, 4.201], [2.863, 5.776, 4.349], [2.294, 2.148, 0.338], [9.387, 4.016, 6.743], [0.552, 6.496, 6.306], [0.548, 9.213, 1.818], [8.673, 0.477, 6.771], [10.445, 9.356, 7.327], [5.894, 3.809, 6.948], [8.175, 2.424, 8.17], [3.132, 6.993, 1.741], [5.918, 0.841, 7.024], [4.312, 3.565, 4.455], [4.478, 9.485, 8.489], [7.631, 0.113, 4.083], [5.583, 6.858, 1.595], [4.636, 5.08, 9.671], [7.576, 8.61, 5.95], [10.658, 3.166, 10.057], [8.285, 5.944, 2.935], [6.816, 3.3, 10.721], [3.714, 2.368, 6.846], [8.991, 7.241, 8.158], [1.633, 8.425, 4.337], [8.734, 0.917, 10.223], [0.005, 5.646, 8.787], [4.249, 9.258, 2.72], [2.257, 6.75, 9.688]], "Sn": [[4.11, 0.615, 7.919], [2.37, 0.144, 1.097], [9.771, 10.443, 0.814], [7.528, 0.52, 8.408], [8.716, 3.059, 10.062], [1.434, 7.48, 0.733], [8.95, 9.975, 5.282], [1.203, 1.951, 9.347], [10.059, 4.84, 2.448], [0.262, 7.595, 8.063], [4.29, 5.731, 2.852], [5.282, 2.188, 5.505], [6.986, 4.364, 3.323], [0.342, 1.446, 3.748], [5.935, 10.45, 2.832], [7.499, 4.938, 7.236], [4.16, 3.917, 8.12], [2.326, 3.848, 4.242], [1.033, 10.71, 6.884], [3.254, 9.82, 4.38], [6.142, 5.375, 0.068], [2.488, 7.127, 5.755], [7.597, 7.274, 4.376], [9.244, 6.318, 9.995], [3.785, 7.461, 8.546], [5.554, 1.803, 0.322]]}}, "structure_relaxed_by_dft": {"cubic_cell_side_angstrom": 10.76, "positions_angstrom": {"Al": [[7.466, 7.959, 7.58], [8.192, 1.701, 3.387], [10.114, 5.283, 5.743], [7.131, 8.061, 1.37], [5.755, 9.343, 9.773], [4.335, 8.226, 1.139], [9.391, 2.205, 6.664], [1.44, 5.092, 9.557], [0.216, 8.221, 3.272], [1.828, 3.559, 1.241]], "O": [[1.275, 5.042, 0.527], [10.643, 7.856, 10.16], [2.862, 9.091, 0.359], [2.132, 8.233, 7.507], [0.149, 4.793, 4.277], [9.644, 0.822, 2.46], [7.945, 4.876, 9.176], [6.801, 1.28, 1.957], [6.865, 8.557, 3.073], [7.482, 6.857, 0.061], [3.006, 4.151, 2.37], [0.194, 6.724, 2.254], [0.16, 1.643, 7.521], [6.933, 2.723, 4.463], [7.223, 9.265, 8.711], [9.225, 4.823, 0.577], [4.979, 7.686, 10.082], [4.286, 0.724, 1.373], [4.451, 2.214, 9.32], [0.582, 3.098, 2.404], [2.041, 0.427, 3.077], [4.82, 0.48, 4.354], [4.079, 8.245, 5.39], [5.597, 4.358, 1.856], [8.396, 5.892, 5.601], [5.897, 9.292, 0.829], [1.491, 2.351, 5.102], [6.047, 0.377, 9.784], [8.561, 3.346, 2.62], [8.601, 8.927, 1.011], [2.186, 3.733, 8.741], [9.443, 2.015, 4.809], [9.463, 8.316, 4.176], [3.472, 5.871, 7.261], [2.856, 10.69, 6.143], [2.212, 0.395, 8.59], [0.117, 10.585, 5.017], [0.65, 0.294, 10.68], [6.379, 6.608, 7.588], [5.937, 5.885, 4.206], [2.864, 5.767, 4.357], [2.297, 2.14, 0.338], [9.374, 4.013, 6.732], [0.542, 6.489, 6.286], [0.565, 9.214, 1.814], [8.661, 0.481, 6.762], [10.424, 9.341, 7.32], [5.889, 3.794, 6.945], [8.166, 2.426, 8.161], [3.128, 6.978, 1.737], [5.917, 0.823, 7.011], [4.321, 3.55, 4.454], [4.476, 9.456, 8.473], [7.614, 0.122, 4.078], [5.578, 6.85, 1.601], [4.634, 5.08, 9.646], [7.562, 8.6, 5.941], [10.636, 3.167, 10.017], [8.274, 5.95, 2.915], [6.799, 3.296, 10.7], [3.705, 2.356, 6.829], [8.96, 7.227, 8.131], [1.634, 8.414, 4.331], [8.713, 0.912, 10.213], [10.756, 5.643, 8.776], [4.241, 9.238, 2.714], [2.261, 6.715, 9.684]], "Sn": [[4.106, 0.603, 7.906], [2.351, 0.135, 1.105], [9.747, 10.427, 0.808], [7.517, 0.524, 8.399], [8.698, 3.06, 10.049], [1.437, 7.47, 0.727], [8.936, 9.968, 5.269], [1.202, 1.941, 9.333], [10.055, 4.836, 2.425], [0.253, 7.578, 8.041], [4.287, 5.725, 2.857], [5.29, 2.172, 5.499], [6.986, 4.365, 3.321], [0.344, 1.452, 3.742], [5.928, 10.436, 2.824], [7.481, 4.941, 7.222], [4.146, 3.91, 8.098], [2.345, 3.838, 4.257], [1.032, 10.691, 6.875], [3.256, 9.806, 4.374], [6.14, 5.363, 0.069], [2.486, 7.124, 5.748], [7.584, 7.268, 4.367], [9.223, 6.33, 9.982], [3.786, 7.428, 8.537], [5.526, 1.808, 0.326]]}}, "run_times": ["r²SCAN response to a field in our DFT code, 4 runs (100 to 103 atoms): 25 to 29 s each on one H100."]}